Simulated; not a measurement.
{"formula": "Tl3AsS3", "space_group": "R3m", "property": "a calculation that gave no result", "of": {"calculation": "a switching path"}, "method": {"name": "a switching path, for the crystal as relaxed in r²SCAN+rVV10", "program": "The DFT code for the ground state"}, "notes": ["The remaining notes are on the crystal's structure and ground state.", "Without spin–orbit coupling, a narrow gap in r²SCAN+rVV10 of a compound of Sb, Te, Hg or Tl can be too wide as well as too narrow."], "structure": {"cell": {"a": 9.561, "c": 7.005}, "sites": [["Tl", "9b", 0.1289, 0.8711, 0], ["As", "3a", 0, 0, 0.575], ["S", "9b", 0.1227, 0.8773, 0.4344]], "relaxed_in": "r²SCAN+rVV10", "starting_structure": "a measured one from the Crystallography Open Database"}, "ground_state": {"method": "r²SCAN+rVV10", "program": "dft", "energy_above_hull_meV_per_atom": 0, "magnetic_order": "none"}, "notes_on_the_results": {"notes": ["The polarisation would be the change from a reference, a non-polar structure halfway to the reversed crystal, and each one that DFT was given couldn't be relaxed, or changed too far as it relaxed. The search found only far references, which take a large shear, or a shift of over 1.2 Å for some atom or 0.56 Å as a root mean square. A real crystal may well not switch by so long a route. Of two far references that were found, DFT was given only the one that a learned potential, PET-OMat, chose after relaxing each itself. No value here is the potential's."]}, "run_times": {"this_calculation": ["The learned potential PET-OMat, screening of polarisation-switching paths (7 atoms, 2 paths): 10 s on 4 vCPUs (Intel Xeon).", "r²SCAN+rVV10 relaxation (7 atoms, 60 k-points, 16 steps): 98 s on 4 vCPUs (Intel Xeon).", "r²SCAN+rVV10 relaxation, 2 runs (7 atoms): 13 s (240 k-points, 7 steps) and 23 s (224 k-points, 18 steps) on 16 vCPUs (AMD EPYC).", "r²SCAN+rVV10 single point (7 atoms, 600 k-points): 16 s on 4 vCPUs (Intel Xeon).", "Together these used 18 vCPU-minutes."]}}